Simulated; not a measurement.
{"formula": "LuMn2Si2", "space_group": "I4/mmm", "property": "Bader charges", "method": {"name": "r²SCAN, with Bader's analysis of the density", "program": "our DFT code", "known_error": "In our tests on over 100 crystals, our DFT code's and VASP's mean charges of an element differed by 0.01 e in the median, and by about 0.3 e at most, in perchlorates, where our DFT code's match a calculation with all the electrons."}, "notes": ["A Bader charge is not an oxidation state: in a salt it's usually smaller, and in an alloy it also counts how the atoms share the space.", "Our own script averages the atoms' charges, and gives any maximum of the density on a bond between two like atoms of a non-metal or metalloid to those atoms.", "Electrons between the atoms, as in an electride, count as an atom's unless the density has a maximum there.", "The remaining notes are on the crystal's structure and ground state.", "r²SCAN can give a metal moments that are too large, or that the real one lacks, and can choose the wrong order."], "values": {"mean_charges_e": {"Lu": 1.65, "Mn": 0.12, "Si": -0.95}, "mean_basin_volumes_Å3": {"Lu": 14.1, "Mn": 12.9, "Si": 18.1}}, "structure": {"cell": {"a": 3.822, "c": 10.395}, "sites": [["Lu", "2a", 0, 0, 0], ["Mn", "4d", 0, 0.5, 0.25], ["Si", "4e", 0, 0, 0.3848]], "relaxed_in": "r²SCAN", "starting_structure": "a calculated one from the Materials Project"}, "ground_state": {"method": "r²SCAN", "program": "our DFT code", "energy_above_hull_meV_per_atom": 0, "magnetic_order": "antiferromagnetic"}, "run_times": {"this_property": ["Our DFT code, r²SCAN single point with Bader charges (10 atoms, 588 k-points, spin-polarised): 81 s on 4 vCPUs (Intel Xeon)."]}}